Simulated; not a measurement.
{"formula": "GeIrTe4", "space_group": "C2/m", "property": "Mössbauer parameters", "of": {"nucleus": "193Ir"}, "method": {"name": "r²SCAN+rVV10", "program": "dft", "known_error": "These runs use's own PAW data, which differ from the ground state's."}, "notes": ["Spin–orbit coupling is left out, which can move the gradients at and beside Ir and Te. In our tests it moved some heavy elements' by next to nothing, and Bi's in Bi₂Se₃ by over half."], "values": {"sites": {"Ir": {"isomer_shift_mm_per_s": -0.67, "quadrupole_splitting_mm_per_s": 1.26, "Vzz_1e21_V_per_m2": 7.69, "asymmetry": 0.62, "Vzz_axis": "at 33° to its shortest bond (to Te)"}}}, "structure": {"cell": {"a": 13.037, "b": 4.036, "c": 6.915, "beta": 121.63}, "sites": [["Ge", "2a", 0, 0, 0], ["Ir", "2d", 0, 0.5, 0.5], ["Te", "4i", 0.1248, 0, 0.7772], ["Te", "4i", 0.3638, 0, 0.6803]], "relaxed_in": "r²SCAN+rVV10", "starting_structure": "a calculated one from the Alexandria database"}, "ground_state": {"method": "r²SCAN+rVV10", "program": "dft", "energy_above_hull_meV_per_atom": 50, "magnetic_order": "none"}, "notes_on_the_results": {"notes": ["The parameters are for atoms at rest. Velocities are for the γ ray of 73 keV. The splitting has the sign of eQVzz, for the ground level's tabulated quadrupole moment Q of +751 mb (Stone, IAEA, INDC(NDS)-0833, 2021).", "By Löwdin's projections in the DFT code, Ir's d orbitals hold 8.10 electrons, and dxy + dx²−y² − (dxz + dyz)/2 − dz² is +0.03, with z along the axis of Vzz. These counts move charge from anions to cations, so they compare only between sites with like neighbours, and to about 0.03 electron. A positive imbalance makes Vzz more positive, but uneven p orbitals, which aren't counted, often outweigh it.", "The isomer shift is against Ir metal, from the density at the nucleus by a straight line that is fitted to the measured shifts of 7 sites. So few sites make the known error itself unsure, and five of them are complex ions, which we calculated in salts of our own choice."]}, "run_times": {"this_property": ["r²SCAN+rVV10 single point with electric field gradients (6 atoms, 2,560 k-points): 33 s on 16 vCPUs (Intel Xeon).", "r²SCAN+rVV10 single point with electric field gradients on a coarser k-mesh as a check (6 atoms, 1,323 k-points): 68 s on 4 vCPUs (Intel Xeon).", "r²SCAN+rVV10 single point (6 atoms, 576 k-points): 14 s on 16 vCPUs (AMD EPYC).", "Together these used 17 vCPU-minutes."]}}